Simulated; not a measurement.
{"formula": "CHKN4O", "space_group": "P2_1/c", "property": "lattice thermal conductivity", "of": {"temperature_K": 600}, "method": {"name": "the phonons' Boltzmann equation with three-phonon, four-phonon and isotope scattering, and wave-like tunnelling between branches, on forces from r²SCAN+rVV10", "program": "The DFT code, phono3py 4.13 and FourPhonon 1.3, with our own scripts for the force constants", "known_error": "In our tests near 300 K, some in PBEsol, crystals that were too anharmonic for this method or had imaginary modes came out at 0.3 to 4 times the measured value."}, "notes": ["An element's sites are numbered in the order in which the structure lists them.", "Wavevectors q are in the reciprocal axes of the conventional cell.", "The remaining notes are on the crystal's structure and ground state.", "The gap in r²SCAN+rVV10 is typically 20 to 30% too narrow, by our tests."], "caution": "Some of these results are doubtful; see the notes after them.", "values": {"conductivity_W_per_m_K": null}, "structure": {"cell": {"a": 3.966, "b": 12.834, "c": 7.928, "beta": 103.53}, "sites": [["K", "4e", 0.1295, 0.0074, 0.2686], ["C", "4e", 0.357, 0.7024, 0.0649], ["O", "4e", 0.2885, 0.6067, 0.0612], ["N", "4e", 0.1822, 0.7234, 0.4557], ["N", "4e", 0.327, 0.6297, 0.4988], ["N", "4e", 0.3855, 0.2455, 0.8237], ["N", "4e", 0.4151, 0.1444, 0.8687], ["H", "4e", 0.0358, 0.2323, 0.1475]], "relaxed_in": "r²SCAN+rVV10", "starting_structure": "a measured one from the Crystallography Open Database"}, "ground_state": {"method": "r²SCAN+rVV10", "program": "dft", "energy_above_hull_meV_per_atom": 212, "magnetic_order": "none"}, "notes_on_the_results": {"notes": ["The conductivity isn't settled, since the calculation gives its phonons a mean width of 24.7% of their frequencies, counting none as over 100%, which is too wide for the method, whose limit is 8%. That width may be the method's error, since the crystal has stiff bonds, with phonons up to 2929 cm⁻¹, and where such bonds swing, as in a molecular ion, this method can overstate four-phonon scattering. Without four-phonon scattering, whose calculated rates are unsure once they are so high, the mean width would be 4.8%. The fitted force constants give no imaginary phonon.", "The solution itself came to 0.94 W/(m K), as a mean over directions. That and the figures below may be far off, and count as no values. In our tests, crystals that were too anharmonic mostly came out at 0.4 to 0.9 times their measured conductivities, but CuI at 4 times. The force constants were fitted to the forces in 70 randomly displaced supercells, with Born charges found by perturbation theory with r²SCAN.", "By direction, the solution came to 0.79 W/(m K) along a, 0.95 along b and 0.78 along c, and its principal values are 0.33, 0.95 and 1.52. The lowest lies 38° from c.", "The heat capacity is 2.49 MJ/(m³ K). In displacements as large as classical thermal motion's, the cubic forces are 15% of the harmonic ones. The strongest bonds set that figure, which says little of a loosely held atom. Over all the modes, most of which carry little heat, the phonons' widths are on average 24.7% of their frequencies, and would be 4.8% without four-phonon scattering. Four-phonon collisions make 62% of the scattering of those that carry the heat.", "Half of the heat is carried by phonons below 61 cm⁻¹, and nine tenths below 354, in a spectrum that reaches 2929 and whose widest gap runs from 1721 to 2807. Half is carried by free paths of over 0.62 nm, in modes that hold 2.3% of the heat capacity. Half is carried by phonons that are faster than 2.0 km/s, and half by those that live longer than 0.37 ps. These medians follow whichever modes still carry the heat, so more scattering can raise them. Those figures are of the mean over directions. In the worst one, half of the heat is carried by modes that hold 0.87% of the heat capacity, and the carriers' velocities have a median component that way of 1.4 km/s, and their lifetimes a median of 0.35 ps. In the best, those are 1.4%, 1.8 km/s and 0.38 ps.", "By frequency, in steps of 100 cm⁻¹ from zero, the shares of the heat are 71, 17, 2, 1, 0 and 6%, with 3% above 600. By branch, counted from the lowest at each wavevector, the first 6 carry 15, 17, 6, 11, 8 and 3%, and the other 90 together 40%.", "These are the 8 modes with the largest shares of the heat on this mesh of 165 wavevectors, each with its number of equivalent wavevectors, its frequency, speed and lifetime, and their joint share: branch 4 at q = (0, 0, 1/5), ×2, 45 cm⁻¹, 5.8 km/s, 1.2 ps, 5.7%; branch 2 at q = (1/11, 0, −1/5), ×2, 17 cm⁻¹, 2.1 km/s, 5.2 ps, 3.1%; branch 1 at q = (1/11, 0, 0), ×2, 15 cm⁻¹, 2.6 km/s, 2.9 ps, 2.5%; branch 2 at q = (1/11, 0, 0), ×2, 21 cm⁻¹, 2.8 km/s, 2.5 ps, 2.4%; branch 2 at q = (0, 0, 1/5), ×2, 21 cm⁻¹, 2.9 km/s, 1.9 ps, 2.1%; branch 2 at q = (3/11, 0, −2/5), ×2, 42 cm⁻¹, 4.3 km/s, 0.98 ps, 1.6%; branch 1 at q = (0, 1/3, 1/5), ×4, 21 cm⁻¹, 2.2 km/s, 1.1 ps, 1.3%; branch 5 at q = (1/11, 0, −2/5), ×2, 56 cm⁻¹, 4.3 km/s, 0.59 ps, 1.1%. The modes nearest Γ also stand for the longer waves that the mesh misses, so their shares, and those of the lowest frequencies, depend on the mesh. The four-phonon rates are sampled at random, so the lifetime and share of a mode that is scattered mostly that way can be far off.", "It would be 51% higher without four-phonon scattering, the same with one isotope of each element, and the same by relaxation times, which treat every collision as resisting the flow. Tunnelling between modes gives 82% of it, or 0.76 W/(m K), which is left out of the shares of the heat above. In grains of 100 nm, whose walls scatter every phonon, it is 0.93 W/(m K), or 99% as much. That includes 0.76 W/(m K) of tunnelling, which was calculated again with the walls' scattering added to the modes' widths. Of the heat in those grains, tunnelling aside, half is carried below 62 cm⁻¹ and nine tenths below 357, and the lowest three branches carry 37%. With tunnelling, the conductivity within such a grain is 0.79 W/(m K) along a, 0.95 along b and 0.78 along c. Tunnelling isn't calculated again for the mean values without four-phonon scattering and with one isotope of each element, but is held at 0.76 W/(m K).", "By the fitted force constants, the lowest optical mode at Γ is 38 cm⁻¹, with 56% of its kinetic energy on K, 23% on O and 19% on N (11% on N2); and the lowest mode of the waves that double the cell, at q = (0, 1/2, 0), is 18 cm⁻¹, with 43% of its kinetic energy on N (13% on N2 and 12% on N4), 35% on K and 14% on O. Under 40 cm⁻¹ the fit can be off by tens of cm⁻¹, and can hide a weak instability. A mode can be low because its atoms are heavy, so these shares needn't show which atom is held most loosely.", "At 600 K its phonons are strongly damped. Heat then also shifts their frequencies, which is left out, and can change the value by a third or more. The widths and the four-phonon share may be too high, and the conductivity too low, since the crystal has stiff bonds, with phonons up to 2929 cm⁻¹, and where such bonds swing, as in a molecular ion, this method can overstate four-phonon scattering. Hydrogen's zero-point motion is large, and its effect on the force constants is left out. In our test, r²SCAN gave LiH 1.5 times its measured conductivity, and NaH 3 times a pressed pellet's.", "In its harmonic spectrum, by frozen waves, a mode at Γ or on the zone's boundary is too soft, beside the calculation's noise, to be sure of its frequency or that it's real.", "The remaining notes are on the crystal's structure and ground state.", "Its volume ends 7% smaller than in the measured structure from which it began."]}, "run_times": {"this_property": ["Drawing of randomly displaced supercells: 4 s on 4 vCPUs (AMD EPYC).", "r²SCAN+rVV10 single point, 74 runs: from 7 s (96 atoms, 2 k-points) to 23 s (160 atoms, 6 k-points) on 16 vCPUs (AMD EPYC), summing to 14 min.", "r²SCAN DFPT permittivity and Born charges with their ground state (32 atoms, 24 k-points, further k-points of its own for the field's response): 19 s on 16 vCPUs (AMD EPYC).", "phono3py and FourPhonon, phonon Boltzmann transport with three-phonon scattering and randomly sampled four-phonon processes, after a fit of force constants to given forces (32 atoms, 165 three-phonon q-points): 11 min on 16 vCPUs (AMD EPYC).", "Together these used 6.8 vCPU-hours."]}}